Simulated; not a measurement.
{"formula": "Ba12CaAg5", "space_group": "Immm", "property": "Bader charges", "method": {"name": "r²SCAN, with Bader's analysis of the density", "program": "our DFT code", "known_error": "In our tests on over 100 crystals, our DFT code's and VASP's mean charges of an element differed by 0.01 e in the median, and by about 0.3 e at most, in perchlorates, where our DFT code's match a calculation with all the electrons."}, "notes": ["Sites are numbered by element in the order of the structure's list, and are given only where an element's atoms differ by 0.05 e or more.", "A Bader charge is not an oxidation state: in a salt it's usually smaller, and in an alloy it also counts how the atoms share the space.", "Our own script averages the atoms' charges, and gives any maximum of the density on a bond between two like atoms of a non-metal or metalloid to those atoms.", "The remaining notes are on the crystal's structure and ground state.", "r²SCAN can give a metal moments that are too large, or that the real one lacks, and can choose the wrong order."], "caution": "Some of these results are doubtful; see the notes after them.", "values": {"mean_charges_e": null}, "structure": {"cell": {"a": 11.459, "b": 11.975, "c": 12.546}, "sites": [["Ba", "8l", 0, 0.1854, 0.294], ["Ba", "8m", 0.312, 0, 0.1756], ["Ba", "8n", 0.2043, 0.3236, 0], ["Ca", "2a", 0, 0, 0], ["Ag", "2c", 0.5, 0.5, 0], ["Ag", "4h", 0, 0.374, 0.5], ["Ag", "4j", 0.5, 0, 0.3844]], "relaxed_in": "r²SCAN", "starting_structure": "a calculated one from the Alexandria database"}, "ground_state": {"method": "r²SCAN", "program": "our DFT code", "energy_above_hull_meV_per_atom": 19, "magnetic_order": "ferromagnetic", "kind_of_order_is_decided_in_this_method": false}, "notes_on_the_results": {"notes": ["A run for this analysis departs from the ground state's: a moment differs by 2.70 μB. So one of the two isn't converged, or they are in different states. For that reason its figures, which follow, don't count as the crystal's values.", "Bader charges, in e, as each element's mean: Ba +0.74, Ca −1.18 and Ag −1.47.", "The density has maxima away from the nuclei, whose 0.38 electrons per formula unit belong to no atom.", "Where an element's atoms differ, their charges by site are: Ba1 +0.62, Ba2 +0.75, Ba3 +0.85, Ag1 −1.77, Ag2 −1.38 and Ag3 −1.40.", "The atoms' regions have mean volumes, in Å³, of: Ba 44.6, Ca 78.7 and Ag 47.2.", "The remaining notes are on the crystal's structure and ground state.", "The magnetic order is undecided, since a rougher run with opposed spins, which are slight within the atomic spheres, ended near or below parallel spins and wasn't followed up."]}, "run_times": {"this_property": ["Our DFT code, r²SCAN single point with Bader charges (18 atoms, 108 k-points, spin-polarised): 21 min on 16 vCPUs (AMD EPYC)."]}}